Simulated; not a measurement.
{"formula": "La3Pd4As4", "space_group": "Immm", "property": "electric field gradients and quadrupole couplings", "method": {"name": "r²SCAN", "program": "dft", "known_error": "In our tests on 74 crystals, 83 quadrupole couplings of various elements lay typically 10% from the measured ones, and within 25% four times in five, though small ones can be far off."}, "notes": ["The gradients are for atoms at rest. Vzz is the tensor's principal value of largest size. A coupling is the size of eQVzz/h, for the isotope's tabulated quadrupole moment Q (Stone, IAEA, INDC(NDS)-0833, 2021). A site's number counts its element's sites in the structure's order."], "caution": "Some of these results are doubtful; see the notes after them.", "values": {"sites": {"La1": {"Vzz_1e21_V_per_m2": 4.08, "asymmetry": 0.83, "isotope": "139La", "quadrupole_coupling_size_MHz": 20.3, "highest_NQR_line_MHz": 4.03}, "La2": {"Vzz_1e21_V_per_m2": 1.08, "asymmetry": 0.68, "isotope": "139La", "quadrupole_coupling_size_MHz": 5.39, "highest_NQR_line_MHz": 1.1}, "Pd1": {"Vzz_1e21_V_per_m2": null}, "Pd2": {"Vzz_1e21_V_per_m2": null}, "As1": {"Vzz_1e21_V_per_m2": 20.9, "asymmetry": 0.3, "Vzz_axis": "along c (towards a neighbouring As)", "isotope": "75As", "quadrupole_coupling_size_MHz": 157, "highest_NQR_line_MHz": 79.7}, "As2": {"Vzz_1e21_V_per_m2": -5.19, "asymmetry": 0.51, "Vzz_axis": "along a", "isotope": "75As", "quadrupole_coupling_size_MHz": 39.1, "highest_NQR_line_MHz": 20.4}}}, "structure": {"cell": {"a": 4.243, "b": 4.354, "c": 25.323}, "sites": [["La", "2a", 0, 0, 0], ["La", "4j", 0.5, 0, 0.3482], ["Pd", "4i", 0, 0, 0.2519], ["Pd", "4j", 0.5, 0, 0.0949], ["As", "4i", 0, 0, 0.4493], ["As", "4j", 0.5, 0, 0.1929]], "relaxed_in": "r²SCAN", "starting_structure": "a calculated one from the Alexandria database"}, "ground_state": {"method": "r²SCAN", "program": "dft", "energy_above_hull_meV_per_atom": 35, "magnetic_order": "none"}, "notes_on_the_results": {"notes": ["In 10²¹ V/m², Vzz comes out as +1.91 (asymmetry 0.64) at Pd1 and +10.6 (asymmetry 0.01) at Pd2. That isn't given as a value, since it's what is left of large parts that cancel, on which our codes have disagreed.", "By Löwdin's projections, As1's p orbital along the axis of Vzz holds 1.01 electrons, and the two across it 1.36 each on average; As2's p orbital along the axis of Vzz holds 1.30 electrons, and the two across it 1.23 each on average. These counts move charge from anions to cations, so they compare only between sites with like neighbours, and to about 0.03 electron. In our tests such counts followed large changes of a gradient, but not always those of about 10%.", "At La1 and La2, a coarser mesh of k-points may change the gradient by up to a quarter, or by 0.04 × 10²¹ V/m² where it is small.", "Where the asymmetry is near 1, Vzz's sign and axis say little."]}, "run_times": {"this_property": ["r²SCAN single point with electric field gradients (11 atoms, 880 k-points): 22 s on 16 vCPUs (AMD EPYC).", "r²SCAN single point with electric field gradients (11 atoms, 400 k-points): 38 s on 4 vCPUs (AMD EPYC).", "r²SCAN single point (11 atoms, 400 k-points): 62 s on 4 vCPUs (AMD EPYC).", "Together these used 13 vCPU-minutes."]}}